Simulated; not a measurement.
{"formula": "ThHg2Cd", "space_group": "Fm-3m", "property": "optical response and colour of a metal", "method": {"name": "r²SCAN", "program": "dft", "known_error": "In our tests on 21 metals, its reflectance near 633 nm missed the measured one by 4 percentage points in the median, but by 19 to 28 in copper, TiN and AuAl₂, and in an earlier test by 38 in VN."}, "notes": ["The spectrum is that of independent particles, without local fields or spin–orbit coupling. The free electrons' damping isn't calculated, but taken as 0.1 eV. The transitions between bands are smeared by 0.1 eV, and their lifetimes, which would smooth peaks and dips, are left out.", "A reflectance is a flat surface's at normal incidence, and the colour is that of its mirror reflection in daylight. They and ε are means over polarisations. The film is free-standing and has that mean ε, and the sunlight is AM1.5G. The sphere is far smaller than the wavelength, and a value for a range is a mean over photon energy. The dip is the lowest clear local minimum from 390 to 750 nm, and its place is only rough.", "The lowest plasmon is taken as the first energy at which ε₁ rises through zero with an ε₂ under 2, or under 5 if that zero is sharp. The strongest peak of energy loss can lie far higher. Over 8 eV ε₁ often grazes zero, so the plasmon can be many eV wide, and another zero could have counted. Its energy hasn't been tested against measurement."], "structure": {"cell": {"a": 7.322}, "sites": [["Th", "4a", 0, 0, 0], ["Hg", "8c", 0.25, 0.25, 0.25], ["Cd", "4b", 0.5, 0.5, 0.5]], "relaxed_in": "r²SCAN", "starting_structure": "a calculated one from the Materials Project"}, "values": {"unscreened_plasma_energy_of_free_electrons_eV": 4.85, "lowest_plasmon_eV": 9.12, "interband_onset_eV": null, "reflectance_percent": {"450 nm": 51, "550 nm": 56, "633 nm": 58, "650 nm": 58}, "permittivity_at_633_nm": {"ε1": -5.6, "ε2": 16}, "dip_in_reflectance": {"wavelength_nm": 460, "reflectance_percent": 51}, "interband_ε2": {"0.5 eV": 142, "0.75 eV": 54, "1 eV": 33, "1.25 eV": 20, "1.5 eV": 16, "2 eV": 15, "3 eV": 14, "5 eV": 5.4}, "plasmonic_quality_−ε1/ε2_at_633_nm": 0.36, "colour_CIELAB": {"L*": 79, "a*": 1, "b*": 4, "C*": 4}, "sunlight_absorbed_by_an_opaque_piece_percent": 32, "daylight_through_a_10_nm_film_percent": 29, "absorption_of_a_small_sphere_in_water_um2_per_um3": {"400 to 700 nm": 18, "700 to 1350 nm": 4.9}, "mean_interband_ε2_from_800_to_2500_nm": 43}, "ground_state": {"method": "r²SCAN", "program": "dft", "energy_above_hull_meV_per_atom": 0, "magnetic_order": "none"}, "notes_on_the_results": {"notes": ["With the transitions between bands, the lowest plasmon lies at 9.12 eV, where the mean ε₁ rises through zero and ε₂, with the free electrons' part, is 1.8.", "Up to 8 eV, the mean ε₂ of the transitions between bands has local peaks of 8.7 at 4.3 eV and 5.2 at 7.0 eV. It is already over 1 at 0.3 eV, the lowest energy that is looked at, so no onset is given. A clear window, in which it stays under 1 just above the plasmon, is looked for only where the plasmon lies under 5 eV.", "Between 0.5 and 5 eV, a small sphere of it in water absorbs with its most prominent peak at 3.96 eV, where its cross-section for each volume is 65 μm² per μm³ and ε is −2.9 + 6.5i. By 5 eV that cross-section has risen further, to 100. The sphere's plasmon needs ε₁ near −3.5 and a small ε₂."]}, "run_times": {"this_property": ["r²SCAN single point with independent-particle optics (4 atoms, 9×9×9 k-mesh, 77 bands, k·p interpolation between the k-points): 35 s on 4 vCPUs (Intel Xeon)."]}}